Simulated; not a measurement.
{"formula": "Li2CaSiO4", "space_group": "I-42m", "property": "Seebeck coefficient against doping and temperature", "of": {"carriers": "electrons"}, "method": {"name": "Boltzmann equation at a constant relaxation time, on r²SCAN's bands with spin–orbit coupling", "program": "The DFT code and BoltzTraP2 26.3.1", "known_error": "In our only tests with gaps over 1 eV in r²SCAN, on three oxides and TiCoSb, whose gaps reach 2.2 eV, it fell short of all 14 measured coefficients, typically by a third."}, "notes": ["BoltzTraP2 interpolated the bands from 119 k-points that symmetry leaves distinct, and misses further points near the edges by about 1 meV.", "Each mass is that of one parabolic band with as many electrons and the same conductivity or Seebeck coefficient.", "The values without an axis are for grains of all orientations side by side.", "While one sign of carrier conducts, the coefficient depends on how the relaxation time changes with energy, and not on its length. The second set of values has scattering in proportion to the density of states, which in doped crystals missed measurements by more, nearly always falling short, and sometimes had the wrong sign.", "Doping only moves the Fermi level in the static crystal's bands, which is crude at 10²¹ per cm³. Phonon drag and polarons are left out, and whether the crystal can be so doped or so heated isn't calculated.", "The remaining notes are on the crystal's structure and ground state.", "The gap in r²SCAN is typically 20 to 30% too narrow, by our tests."], "caution": "Some of these results are doubtful; see the notes after them.", "values": {"net_doping_per_cm3": [1e+18, 1e+19, 1e+20, 1e+21], "seebeck_coefficient_microvolt_per_K": {"300 K": [-407, -216, -70, null], "600 K": [-497, -302, -127, null], "900 K": [-552, -356, -172, -83]}, "seebeck_coefficient_with_scattering_by_density_of_states_microvolt_per_K": {"300 K": [-357, -172, -44, null], "600 K": [-447, -253, -88, null], "900 K": [-498, -302, -121, 31]}, "seebeck_coefficient_by_axis_microvolt_per_K": {"a": {"300 K": [-407, -216, -71, null], "600 K": [-497, -302, -127, null], "900 K": [-552, -355, -171, -80]}, "c": {"300 K": [-407, -216, -69, null], "600 K": [-497, -301, -126, null], "900 K": [-554, -357, -175, -88]}}, "conductivity_over_relaxation_time_1e18_per_ohm_m_s": {"300 K": [0.054, 0.54, 5.1, null], "600 K": [0.052, 0.52, 5.0, null], "900 K": [0.049, 0.49, 4.7, 26]}, "conductivity_over_relaxation_time_by_axis_1e18_per_ohm_m_s": {"a": {"300 K": [0.054, 0.53, 5.1, null], "600 K": [0.052, 0.52, 5.0, null], "900 K": [0.049, 0.49, 4.6, 25]}, "c": {"300 K": [0.055, 0.55, 5.2, null], "600 K": [0.053, 0.53, 5.0, null], "900 K": [0.05, 0.5, 4.7, 30]}}, "fermi_level_above_the_conduction_band_bottom_eV": {"300 K": [-0.06, 0.01, 0.15, null], "600 K": [-0.17, -0.04, 0.13, null], "900 K": [-0.31, -0.12, 0.1, 0.46]}, "conductivity_mass_in_electron_masses": {"300 K": [0.52, 0.52, 0.55, null], "600 K": [0.54, 0.54, 0.56, null], "900 K": [0.57, 0.58, 0.6, 1.1]}, "seebeck_mass_in_electron_masses": {"300 K": [0.51, 0.51, 0.52, null], "600 K": [0.51, 0.52, 0.52, null], "900 K": [0.53, 0.53, 0.54, 0.96]}, "highest_power_factor_over_relaxation_time_1e10_W_per_m_K2_s": {"300 K": 2.9, "600 K": 8.0, "900 K": 18}, "doping_at_that_power_factor_per_cm3": {"300 K": 3e+19, "600 K": 9e+19, "900 K": 1e+21}, "seebeck_coefficient_at_that_power_factor_microvolt_per_K": {"300 K": -130, "600 K": -137, "900 K": -83}, "with_a_coefficient_of_at_least_100_microvolt_per_K": {"highest_power_factor_over_relaxation_time_1e10_W_per_m_K2_s": {"900 K": 14}, "doping_at_that_power_factor_per_cm3": {"900 K": 2e+20}, "seebeck_coefficient_at_that_power_factor_microvolt_per_K": {"900 K": -139}}, "gap_of_these_bands_eV": 6.22}, "structure": {"cell": {"a": 5.029, "c": 6.459}, "sites": [["Li", "4d", 0, 0.5, 0.25], ["Ca", "2a", 0, 0, 0], ["Si", "2b", 0, 0, 0.5], ["O", "8i", 0.1905, 0.1905, 0.3571]], "relaxed_in": "r²SCAN", "starting_structure": "a measured one from the Crystallography Open Database"}, "ground_state": {"method": "r²SCAN", "program": "dft", "energy_above_hull_meV_per_atom": 0, "magnetic_order": "none"}, "notes_on_the_results": {"notes": ["The bands have a gap of 6.22 eV, against a gap of 6.22 eV without spin–orbit coupling.", "Within 0.3 eV of their bottom, the conduction bands have minima at Γ (one valley).", "A null Seebeck coefficient at one doping is where the Fermi level would lie over 0.5 eV beyond the gap, which wasn't calculated.", "The highest power factor is sought among the dopings of 10¹⁷ to 10²¹ per cm³ that give the coefficient the carriers' own sign, and leave the Fermi level within 0.5 eV of the gap. At 900 K it is still rising at one of those limits. At 900 K its coefficient is under 100 μV/K in size, so the carriers' own conduction of heat would leave a poor thermoelectric."]}, "run_times": {"this_property": ["r²SCAN+SOC single point with band energies, 2 runs (8 atoms, 5×5×5 k-mesh): 9 s (bands at 84 k-points) and 13 s (bands at 59 k-points) on 16 vCPUs (Intel Xeon).", "r²SCAN+SOC single point with band energies (8 atoms, 5×5×5 k-mesh, bands at 16 k-points): 15 s on 4 vCPUs (Intel Xeon).", "BoltzTraP2, band interpolation and Boltzmann transport (8 atoms, 16 bands, 119 irreducible k-points): 15 s on 4 vCPUs (AMD EPYC).", "BoltzTraP2, band interpolation and search for valleys (8 atoms, 16 bands, 119 irreducible k-points): 5 s on 4 vCPUs (AMD EPYC).", "Together these used 8.2 vCPU-minutes."]}}